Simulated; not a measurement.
{"formula": "Sr2PdAu3Sb4", "space_group": "P-4m2", "property": "relaxed structure and formation energy", "method": {"name": "r²SCAN+rVV10", "program": "dft"}, "notes": ["A learned potential took the relaxation's first steps, and DFT finished it. No distortion of lower symmetry was looked for, except any that an order of spins or orbitals brings, so the crystal may be unstable against one.", "The values with spin–orbit coupling rest on a further run, with no atom moved. All the others leave it out.", "The hull is built from a list of measured and predicted phases of these elements, in the same method. Most of those were relaxed by a learned potential and then loosely by DFT, which in a few left the potential's cell as it was.", "In our tests the cohesive energies of 22 transition metals missed by 0.4 eV per atom on average, and a compound carries its elements' errors in proportion.", "The states at the Fermi level are averaged over about 0.1 eV.", "A label such as Au1 counts that element's sites, in the structure's order.", "Our list of phases has no other structure of this formula, so none was compared."], "structure": {"cell": {"a": 4.675, "c": 11.374}, "sites": [["Sr", "2g", 0, 0.5, 0.2347], ["Pd", "1a", 0, 0, 0], ["Au", "1b", 0.5, 0.5, 0], ["Au", "2g", 0, 0.5, 0.6431], ["Sb", "1c", 0.5, 0.5, 0.5], ["Sb", "1d", 0, 0, 0.5], ["Sb", "2g", 0, 0.5, 0.8753]], "relaxed_in": "r²SCAN+rVV10", "before_relaxation": {"source": "a calculated one from the Alexandria database", "space_group": "P-4m2", "cell": {"a": 4.765, "c": 11.399}, "sites": [["Sr", "2g", 0, 0.5, 0.2339], ["Pd", "1a", 0, 0, 0], ["Au", "1b", 0.5, 0.5, 0], ["Au", "2g", 0, 0.5, 0.6417], ["Sb", "1c", 0.5, 0.5, 0.5], ["Sb", "1d", 0, 0, 0.5], ["Sb", "2g", 0, 0.5, 0.8763]]}}, "values": {"formation_energy_eV_per_atom": -0.622, "energy_above_hull_meV_per_atom": 85, "cohesive_energy_eV_per_atom": 3.72, "band_gap_eV": 0.0, "states_at_fermi_level_per_eV_per_atom": 0.31, "unenhanced_sommerfeld_coefficient_mJ_per_K2_per_mol_of_atoms": 0.74, "density_g_per_cm3": 9.08, "volume_Å3_per_atom": 24.86, "magnetic_order": "none", "formation_energy_with_spin_orbit_eV_per_atom": -0.626, "band_gap_with_spin_orbit_eV": 0.0, "states_at_fermi_level_with_spin_orbit_per_eV_per_atom": 0.3, "dimensions_of_bonding": 3, "is_polar": false, "nearest_neighbours_Å": {"Au–Sb": 2.64, "Pd–Sb": 2.73, "Sr–Sb": 3.53}, "neighbours": {"Sr": "8 Sb (4 at 3.53 and 4 at 3.82 Å), 2 Pd at 3.55 Å and 6 Au (2 at 3.55 and 4 at 3.59 Å) [1 more Sb at 4.09 Å]", "Pd": "4 Sb at 2.73 Å, 4 Au at 3.31 Å and 4 Sr at 3.55 Å", "Au1": "4 Sb at 2.73 Å, 4 Pd at 3.31 Å and 4 Sr at 3.55 Å", "Au2": "5 Sb (1 at 2.64 and 4 at 2.85 Å) and 4 Sr at 3.59 Å", "Sb1 and Sb2": "4 Au at 2.85 Å, 4 Sb at 3.31 Å and 4 Sr at 3.82 Å [distorted cuboctahedron]", "Sb3": "3 Au (1 at 2.64 and 2 at 2.73 Å), 2 Pd at 2.73 Å and 4 Sr at 3.53 Å [1 more Sr at 4.09 Å]"}, "lowest_mixture_of_other_formulas": [{"formula": "SrAuSb", "space_group": "P6_3/mmc", "share_of_atoms": 0.6, "formation_energy_eV_per_atom": -1.002}, {"formula": "PdSb2", "space_group": "Pa-3", "share_of_atoms": 0.3, "formation_energy_eV_per_atom": -0.353, "structure_is_from": "the Materials Project"}, {"formula": "Au", "share_of_atoms": 0.1}], "energy_above_that_mixture_meV_per_atom": 85}, "notes_on_the_results": {"notes": ["The formation energy is relative to fcc Sr (ferromagnetic in r²SCAN+rVV10, unlike the real metal; the moments lower that metal by about 8 meV per Sr atom), fcc Pd (ferromagnetic in r²SCAN+rVV10, unlike the real metal; the moments lower that metal by about 10 meV per Pd atom), fcc Au and rhombohedral Sb.", "No lower state came from starting with parallel spins."], "on_the_method": {"known_error": "On compounds with a large volume per atom in our tests, it missed measured formation enthalpies by 0.06 eV per atom and volumes by 1.7% on average. Its competing phases and elements may have used any of our builds. Put on one zero, their energies agreed within 0.13 meV per atom in nine of ten, but about one magnetic run in fifty ended in another state."}}, "run_times": {"relaxation_and_ground_state": ["The learned potential PET-MAD, first guess at the structure, which DFT may not use (10 atoms): 12 s on 4 vCPUs (AMD EPYC).", "r²SCAN+rVV10 single point, 5 runs (10 atoms): from 15 s (32 k-points, spin-polarised) to 36 s (384 k-points) on 4 vCPUs (AMD EPYC), summing to 1.9 min.", "r²SCAN+rVV10 relaxation, 2 runs (10 atoms, 5 steps): 14 s (144 k-points) and 20 s (384 k-points) on 16 vCPUs (AMD EPYC).", "r²SCAN+rVV10 single point with band energies (10 atoms, 196 k-points, bands at 101 k-points): 17 s on 16 vCPUs (AMD EPYC).", "r²SCAN+rVV10 single point with density of states (10 atoms, 72 k-points, 576-point k-mesh for the density of states): 16 s on 16 vCPUs (AMD EPYC).", "r²SCAN+rVV10+SOC single point with density of states (10 atoms, 72 k-points, 576-point k-mesh for the density of states): 36 s on 16 vCPUs (AMD EPYC).", "Together these used 36 vCPU-minutes."]}}